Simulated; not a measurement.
{"material": "amorphous Nb₀.₉Ga₀.₁O₂.₄ on GaN", "family": "amorphous insulators on GaN and silicon carbide", "design": {"channel": "GaN", "host": "Nb", "guest": "Ga", "share": 0.1, "nitrogen": 0}, "what": "one periodic stack of amorphous Nb₀.₉Ga₀.₁O₂.₄ and GaN(0001), with two interfaces", "formula": "Ga123Nb27H18N120O81", "method": "Quenched from the melt with the learned potential PET-MAD, and partly relaxed in r²SCAN with the channel's inner planes held. The barriers use this stack's line-up, HSE06 edges for the channel, and dielectric-dependent PBE0 edges for the vibrating glass. The channel is two mirrored halves, whose backs are capped with hydrogen and face each other across a gap.", "check_against_measurements": {"summary": "Barriers for holes were compared with 18 photoemission values from three groups, mostly of simple oxides on GaN. A change of insulator within one group's values was 0.63 eV off, against 1.03 eV for predicting no change, but among the metal oxides alone it was hardly better than predicting no change. Barriers for electrons failed the same check (1.6 eV off, no better than no change), and oxynitrides, the interface's own dipole and the other properties are unchecked.", "properties": {"barrier for holes": {"bar": "missed, with an error in a change of 0.63 eV, where 0.5 was allowed and predicting no change gives 1.03", "least_change_taken_as_resolved": "0.65 eV"}}, "failed": {"barrier for electrons": "an error in a change of 1.63 eV, against a bar of 0.50 and 1.60 for predicting no change"}}, "known_limit": "Against 12 measured cases on GaN and SiC, ten of this method's conduction edges were within about 0.8 eV, as often high as low. MgO's was about 3 eV too low, and that of an oxide of Al and Ti 1.5 eV too high. So a change in the barrier for electrons between insulators was no better than predicting none.", "caveats": ["By our own rule, a cell is partly crystallised if its cations' strongest Bragg peak is over half a perfect crystal's. Glassy ones have 0.15 to 0.4 of it, and some lie between.", "The hybrid's gaps of these glasses can miss those of real films by about 2 eV either way. Silica's is 9.9 eV against a measured 8.9 (Afanas'ev and Stesmans, 2000), and MgO's barriers on GaN are 2.3 eV for holes and 0.1 for electrons, against a measured 1.2 and 2.8 (Supardan and colleagues, 2019)."], "quench_ps": 13.8, "partly_crystallised": false, "strongest_bragg_peak_of_the_cations": 0.281, "barriers_ev": {"electrons": 0.959, "holes": 1.296}, "r2scan_gap_at_one_k_point_ev": 2.396, "largest_force_left_ev_angstrom": 0.111, "structure_from_learned_potential": {"lattice_angstrom": [[9.567, 5.524, 0.0], [-9.567, 5.524, 0.0], [0.0, 0.0, 48.981]], "sites_fractional": [["Ga", 0.0054, 0.4995, 0.5741], ["Ga", 0.1679, 0.8344, 0.5714], ["Ga", 0.001, 0.0015, 0.5707], ["Ga", 0.1697, 0.3305, 0.5747], ["Ga", 0.3321, 0.6617, 0.5726], ["Ga", 0.335, 0.1647, 0.5735], ["Ga", 0.5003, 0.4972, 0.5703], ["Ga", 0.6646, 0.8312, 0.5734], ["Ga", 0.4971, 0.9981, 0.5723], ["Ga", 0.6658, 0.3327, 0.5709], ["Ga", 0.8356, 0.6674, 0.5722], ["Ga", 0.8289, 0.1638, 0.5739], ["N", 0.168, 0.6667, 0.5598], ["N", 0.3332, 0.9998, 0.5589], ["N", 0.1689, 0.1665, 0.5596], ["N", 0.3313, 0.4955, 0.559], ["N", 0.4981, 0.8312, 0.56], ["N", 0.4992, 0.3308, 0.5589], ["N", 0.6692, 0.6671, 0.5594], ["N", 0.8307, 0.9985, 0.5605], ["N", 0.6653, 0.1647, 0.559], ["N", 0.8376, 0.4999, 0.5607], ["N", 0.0008, 0.8339, 0.5586], ["N", 0.0002, 0.329, 0.5615], ["Ga", 0.167, 0.6666, 0.5199], ["Ga", 0.3335, 0.0005, 0.5196], ["Ga", 0.1678, 0.1675, 0.5199], ["Ga", 0.3323, 0.4989, 0.5196], ["Ga", 0.4996, 0.833, 0.52], ["Ga", 0.4993, 0.3324, 0.5194], ["Ga", 0.6674, 0.6673, 0.5197], ["Ga", 0.8325, 0.9998, 0.5201], ["Ga", 0.6665, 0.166, 0.5196], ["Ga", 0.8346, 0.5003, 0.5201], ["Ga", 0.0003, 0.8335, 0.5193], ["Ga", 0.0003, 0.3325, 0.5208], ["N", 0.0, 0.5, 0.5067], ["N", 0.1667, 0.8333, 0.5067], ["N", 0.0, 0.0, 0.5067], ["N", 0.1667, 0.3333, 0.5067], ["N", 0.3333, 0.6667, 0.5067], ["N", 0.3333, 0.1667, 0.5067], ["N", 0.5, 0.5, 0.5067], ["N", 0.6667, 0.8333, 0.5067], ["N", 0.5, 0.0, 0.5067], ["N", 0.6667, 0.3333, 0.5067], ["N", 0.8333, 0.6667, 0.5067], ["N", 0.8333, 0.1667, 0.5067], ["Ga", 0.0, 0.5, 0.4668], ["Ga", 0.1667, 0.8333, 0.4668], ["Ga", 0.0, 0.0, 0.4668], ["Ga", 0.1667, 0.3333, 0.4668], ["Ga", 0.3333, 0.6667, 0.4668], ["Ga", 0.3333, 0.1667, 0.4668], ["Ga", 0.5, 0.5, 0.4668], ["Ga", 0.6667, 0.8333, 0.4668], ["Ga", 0.5, 0.0, 0.4668], ["Ga", 0.6667, 0.3333, 0.4668], ["Ga", 0.8333, 0.6667, 0.4668], ["Ga", 0.8333, 0.1667, 0.4668], ["N", 0.1667, 0.6667, 0.4537], ["N", 0.3333, 1.0, 0.4537], ["N", 0.1667, 0.1667, 0.4537], ["N", 0.3333, 0.5, 0.4537], ["N", 0.5, 0.8333, 0.4537], ["N", 0.5, 0.3333, 0.4537], ["N", 0.6667, 0.6667, 0.4537], ["N", 0.8333, 1.0, 0.4537], ["N", 0.6667, 0.1667, 0.4537], ["N", 0.8333, 0.5, 0.4537], ["N", 0.0, 0.8333, 0.4537], ["N", 1.0, 0.3333, 0.4537], ["Ga", 0.1667, 0.6667, 0.4138], ["Ga", 0.3333, 1.0, 0.4138], ["Ga", 0.1667, 0.1667, 0.4138], ["Ga", 0.3333, 0.5, 0.4138], ["Ga", 0.5, 0.8333, 0.4138], ["Ga", 0.5, 0.3333, 0.4138], ["Ga", 0.6667, 0.6667, 0.4138], ["Ga", 0.8333, 1.0, 0.4138], ["Ga", 0.6667, 0.1667, 0.4138], ["Ga", 0.8333, 0.5, 0.4138], ["Ga", 0.0, 0.8333, 0.4138], ["Ga", 1.0, 0.3333, 0.4138], ["N", 0.0, 0.5, 0.4007], ["N", 0.1667, 0.8333, 0.4007], ["N", 0.0, 0.0, 0.4007], ["N", 0.1667, 0.3333, 0.4007], ["N", 0.3333, 0.6667, 0.4007], ["N", 0.3333, 0.1667, 0.4007], ["N", 0.5, 0.5, 0.4007], ["N", 0.6667, 0.8333, 0.4007], ["N", 0.5, 0.0, 0.4007], ["N", 0.6667, 0.3333, 0.4007], ["N", 0.8333, 0.6667, 0.4007], ["N", 0.8333, 0.1667, 0.4007], ["Ga", 0.0, 0.5, 0.3607], ["Ga", 0.1667, 0.8333, 0.3607], ["Ga", 0.0, 0.0, 0.3607], ["Ga", 0.1667, 0.3333, 0.3607], ["Ga", 0.3333, 0.6667, 0.3607], ["Ga", 0.3333, 0.1667, 0.3607], ["Ga", 0.5, 0.5, 0.3607], ["Ga", 0.6667, 0.8333, 0.3607], ["Ga", 0.5, 0.0, 0.3607], ["Ga", 0.6667, 0.3333, 0.3607], ["Ga", 0.8333, 0.6667, 0.3607], ["Ga", 0.8333, 0.1667, 0.3607], ["N", 0.1667, 0.6667, 0.3477], ["N", 0.3333, 1.0, 0.3477], ["N", 0.1667, 0.1667, 0.3477], ["N", 0.3333, 0.5, 0.3477], ["N", 0.5, 0.8333, 0.3477], ["N", 0.5, 0.3333, 0.3477], ["N", 0.6667, 0.6667, 0.3477], ["N", 0.8333, 1.0, 0.3477], ["N", 0.6667, 0.1667, 0.3477], ["N", 0.8333, 0.5, 0.3477], ["N", 0.0, 0.8333, 0.3477], ["N", 1.0, 0.3333, 0.3477], ["H", 0.3333, 1.0, 0.3268], ["H", 0.1667, 0.1667, 0.3268], ["H", 0.3333, 0.5, 0.3268], ["H", 0.5, 0.8333, 0.3268], ["H", 0.6667, 0.6667, 0.3268], ["H", 0.6667, 0.1667, 0.3268], ["H", 0.8333, 0.5, 0.3268], ["H", 0.0, 0.8333, 0.3268], ["H", 1.0, 0.3333, 0.3268], ["Ga", 0.0029, 0.5039, 0.0005], ["Ga", 0.1702, 0.835, 0.0014], ["Ga", 0.0066, 0.006, 0.0003], ["Ga", 0.1724, 0.3371, 0.9995], ["Ga", 0.3351, 0.6688, 0.0014], ["Ga", 0.3396, 0.1705, 0.0], ["Ga", 0.5038, 0.5042, 0.0012], ["Ga", 0.6683, 0.8373, 0.0012], ["Ga", 0.4997, 0.0028, 0.0024], ["Ga", 0.6682, 0.3374, 0.0004], ["Ga", 0.8338, 0.6729, 0.9989], ["Ga", 0.8348, 0.1712, 0.9974], ["N", 0.1684, 0.6677, 0.0144], ["N", 0.333, 0.0033, 0.0143], ["N", 0.1731, 0.1721, 0.0136], ["N", 0.3364, 0.5029, 0.0137], ["N", 0.501, 0.8362, 0.0137], ["N", 0.5027, 0.3369, 0.0137], ["N", 0.6688, 0.6709, 0.014], ["N", 0.8376, 0.0065, 0.0119], ["N", 0.6703, 0.171, 0.0128], ["N", 0.836, 0.5057, 0.0122], ["N", 0.0023, 0.8364, 0.0126], ["N", 0.0025, 0.3353, 0.0117], ["Ga", 0.1669, 0.6666, 0.0536], ["Ga", 0.3329, 0.0007, 0.0536], ["Ga", 0.1681, 0.1677, 0.0529], ["Ga", 0.3335, 0.4998, 0.0532], ["Ga", 0.5, 0.8332, 0.0534], ["Ga", 0.5, 0.3334, 0.0532], ["Ga", 0.6671, 0.6669, 0.0533], ["Ga", 0.8344, 0.0017, 0.0524], ["Ga", 0.6681, 0.1678, 0.0528], ["Ga", 0.8338, 0.5012, 0.0526], ["Ga", 0.0, 0.8336, 0.0527], ["Ga", 0.0004, 0.3331, 0.0522], ["N", 0.0, 0.5, 0.0661], ["N", 0.1667, 0.8333, 0.0661], ["N", 0.0, 0.0, 0.0661], ["N", 0.1667, 0.3333, 0.0661], ["N", 0.3333, 0.6667, 0.0661], ["N", 0.3333, 0.1667, 0.0661], ["N", 0.5, 0.5, 0.0661], ["N", 0.6667, 0.8333, 0.0661], ["N", 0.5, 0.0, 0.0661], ["N", 0.6667, 0.3333, 0.0661], ["N", 0.8333, 0.6667, 0.0661], ["N", 0.8333, 0.1667, 0.0661], ["Ga", 0.0, 0.5, 0.106], ["Ga", 0.1667, 0.8333, 0.106], ["Ga", 0.0, 0.0, 0.106], ["Ga", 0.1667, 0.3333, 0.106], ["Ga", 0.3333, 0.6667, 0.106], ["Ga", 0.3333, 0.1667, 0.106], ["Ga", 0.5, 0.5, 0.106], ["Ga", 0.6667, 0.8333, 0.106], ["Ga", 0.5, 0.0, 0.106], ["Ga", 0.6667, 0.3333, 0.106], ["Ga", 0.8333, 0.6667, 0.106], ["Ga", 0.8333, 0.1667, 0.106], ["N", 0.1667, 0.6667, 0.1191], ["N", 0.3333, 1.0, 0.1191], ["N", 0.1667, 0.1667, 0.1191], ["N", 0.3333, 0.5, 0.1191], ["N", 0.5, 0.8333, 0.1191], ["N", 0.5, 0.3333, 0.1191], ["N", 0.6667, 0.6667, 0.1191], ["N", 0.8333, 1.0, 0.1191], ["N", 0.6667, 0.1667, 0.1191], ["N", 0.8333, 0.5, 0.1191], ["N", 0.0, 0.8333, 0.1191], ["N", 1.0, 0.3333, 0.1191], ["Ga", 0.1667, 0.6667, 0.1591], ["Ga", 0.3333, 1.0, 0.1591], ["Ga", 0.1667, 0.1667, 0.1591], ["Ga", 0.3333, 0.5, 0.1591], ["Ga", 0.5, 0.8333, 0.1591], ["Ga", 0.5, 0.3333, 0.1591], ["Ga", 0.6667, 0.6667, 0.1591], ["Ga", 0.8333, 1.0, 0.1591], ["Ga", 0.6667, 0.1667, 0.1591], ["Ga", 0.8333, 0.5, 0.1591], ["Ga", 0.0, 0.8333, 0.1591], ["Ga", 1.0, 0.3333, 0.1591], ["N", 0.0, 0.5, 0.1721], ["N", 0.1667, 0.8333, 0.1721], ["N", 0.0, 0.0, 0.1721], ["N", 0.1667, 0.3333, 0.1721], ["N", 0.3333, 0.6667, 0.1721], ["N", 0.3333, 0.1667, 0.1721], ["N", 0.5, 0.5, 0.1721], ["N", 0.6667, 0.8333, 0.1721], ["N", 0.5, 0.0, 0.1721], ["N", 0.6667, 0.3333, 0.1721], ["N", 0.8333, 0.6667, 0.1721], ["N", 0.8333, 0.1667, 0.1721], ["Ga", 0.0, 0.5, 0.2121], ["Ga", 0.1667, 0.8333, 0.2121], ["Ga", 0.0, 0.0, 0.2121], ["Ga", 0.1667, 0.3333, 0.2121], ["Ga", 0.3333, 0.6667, 0.2121], ["Ga", 0.3333, 0.1667, 0.2121], ["Ga", 0.5, 0.5, 0.2121], ["Ga", 0.6667, 0.8333, 0.2121], ["Ga", 0.5, 0.0, 0.2121], ["Ga", 0.6667, 0.3333, 0.2121], ["Ga", 0.8333, 0.6667, 0.2121], ["Ga", 0.8333, 0.1667, 0.2121], ["N", 0.1667, 0.6667, 0.2252], ["N", 0.3333, 1.0, 0.2252], ["N", 0.1667, 0.1667, 0.2252], ["N", 0.3333, 0.5, 0.2252], ["N", 0.5, 0.8333, 0.2252], ["N", 0.5, 0.3333, 0.2252], ["N", 0.6667, 0.6667, 0.2252], ["N", 0.8333, 1.0, 0.2252], ["N", 0.6667, 0.1667, 0.2252], ["N", 0.8333, 0.5, 0.2252], ["N", 0.0, 0.8333, 0.2252], ["N", 1.0, 0.3333, 0.2252], ["H", 0.3333, 1.0, 0.246], ["H", 0.1667, 0.1667, 0.246], ["H", 0.3333, 0.5, 0.246], ["H", 0.5, 0.8333, 0.246], ["H", 0.6667, 0.6667, 0.246], ["H", 0.6667, 0.1667, 0.246], ["H", 0.8333, 0.5, 0.246], ["H", 0.0, 0.8333, 0.246], ["H", 1.0, 0.3333, 0.246], ["O", 0.3594, 0.3619, 0.9232], ["O", 0.1968, 0.8242, 0.7454], ["O", 0.3371, 0.1612, 0.6111], ["O", 0.3447, 0.5763, 0.6576], ["Nb", 0.7774, 0.2054, 0.9237], ["O", 0.1901, 0.3126, 0.612], ["O", 0.5101, 0.0946, 0.6558], ["O", 0.4995, 0.2279, 0.9162], ["Nb", 0.01, 0.0947, 0.8265], ["Nb", 0.1871, 0.176, 0.763], ["Nb", 0.3854, 0.873, 0.7677], ["O", 0.4116, 0.7231, 0.7644], ["O", 0.3316, 0.6229, 0.6094], ["Ga", 0.5622, 0.723, 0.7464], ["Nb", 0.0064, 0.7712, 0.8468], ["O", 0.3022, 0.9091, 0.6831], ["O", 0.1004, 0.172, 0.6664], ["O", 0.2479, 0.8504, 0.7949], ["O", 0.8147, 0.7521, 0.7155], ["O", 0.1918, 0.0052, 0.6492], ["O", 0.0052, 0.0015, 0.6092], ["O", 0.4773, 0.0071, 0.9658], ["O", 0.0383, 0.9424, 0.8274], ["O", 0.852, 0.1367, 0.8995], ["Nb", 0.4424, 0.5299, 0.6874], ["O", 0.2314, 0.0301, 0.9213], ["O", 0.651, 0.3751, 0.7482], ["O", 0.1543, 0.2082, 0.7992], ["O", 0.6553, 0.3546, 0.9631], ["O", 0.0512, 0.0453, 0.9638], ["O", 0.8067, 0.8694, 0.9133], ["O", 0.654, 0.3198, 0.6086], ["Nb", 0.9168, 0.4423, 0.6812], ["O", 0.0742, 0.4014, 0.6638], ["O", 0.3552, 0.3532, 0.7555], ["O", 0.7005, 0.9009, 0.7551], ["O", 0.1138, 0.9668, 0.7109], ["O", 0.0231, 0.5298, 0.9627], ["O", 0.7794, 0.3136, 0.6583], ["Nb", 0.7623, 0.5774, 0.7362], ["O", 0.6439, 0.8083, 0.8101], ["O", 0.9008, 0.0537, 0.7002], ["Nb", 0.4136, 0.0363, 0.9337], ["Nb", 0.9269, 0.0161, 0.886], ["O", 0.8692, 0.1028, 0.805], ["O", 0.5925, 0.0693, 0.9182], ["O", 0.2102, 0.5467, 0.9181], ["O", 0.5919, 0.6338, 0.6612], ["O", 0.0201, 0.9061, 0.8816], ["O", 0.0685, 0.1816, 0.8589], ["O", 0.3814, 0.3497, 0.6575], ["O", 0.1668, 0.8551, 0.6092], ["O", 0.543, 0.4563, 0.7089], ["O", 0.5098, 0.6554, 0.9218], ["Nb", 0.067, 0.2595, 0.6967], ["O", 0.6622, 0.8366, 0.9638], ["O", 0.2554, 0.3946, 0.7016], ["O", 0.6395, 0.615, 0.7553], ["Nb", 0.9393, 0.9115, 0.6969], ["O", 0.828, 0.1933, 0.9598], ["Ga", 0.8522, 0.5559, 0.9019], ["Nb", 0.5478, 0.3825, 0.9373], ["O", 0.5138, 0.5147, 0.9631], ["O", 0.868, 0.6226, 0.8671], ["O", 0.2923, 0.775, 0.6423], ["O", 0.0609, 0.9611, 0.771], ["O", 0.0521, 0.5099, 0.6106], ["O", 0.6301, 0.8043, 0.6107], ["Nb", 0.6596, 0.1876, 0.6295], ["O", 0.087, 0.2007, 0.7361], ["O", 0.8401, 0.9642, 0.8534], ["O", 0.8236, 0.3824, 0.9107], ["O", 0.9198, 0.6498, 0.7578], ["O", 0.3212, 0.1172, 0.7527], ["Nb", 0.3028, 0.9815, 0.7154], ["O", 0.3158, 0.6442, 0.9638], ["O", 0.8722, 0.7019, 0.6093], ["O", 0.8188, 0.7062, 0.9624], ["Nb", 0.3352, 0.9573, 0.6406], ["O", 0.0837, 0.1531, 0.9109], ["Nb", 0.0074, 0.8582, 0.6274], ["O", 0.3087, 0.8558, 0.9168], ["Nb", 0.243, 0.2192, 0.6374], ["O", 0.2062, 0.3415, 0.962], ["O", 0.4185, 0.1741, 0.7055], ["O", 0.6907, 0.5443, 0.9182], ["Nb", 0.3416, 0.5203, 0.9364], ["O", 0.5403, 0.994, 0.7896], ["Nb", 0.1872, 0.1688, 0.9401], ["Nb", 0.7001, 0.7355, 0.9389], ["O", 0.0431, 0.6095, 0.6622], ["O", 0.952, 0.3365, 0.7079], ["Nb", 0.076, 0.806, 0.7773], ["O", 0.834, 0.5143, 0.7042], ["O", 0.4876, 0.0139, 0.6097], ["O", 0.4902, 0.6713, 0.7119], ["O", 0.0306, 0.6871, 0.9158], ["Ga", 0.1524, 0.8682, 0.899], ["Nb", 0.1588, 0.667, 0.9417], ["Nb", 0.4719, 0.305, 0.7348], ["O", 0.9159, 0.8378, 0.6614], ["Nb", 0.1709, 0.5667, 0.6406], ["O", 0.1678, 0.8056, 0.863], ["Nb", 0.5044, 0.6402, 0.6283], ["Nb", 0.6942, 0.9556, 0.7909], ["O", 0.191, 0.8168, 0.9646], ["O", 0.989, 0.6997, 0.8109], ["O", 0.3631, 0.1813, 0.9616], ["O", 0.7821, 0.1462, 0.6109], ["O", 0.5125, 0.5073, 0.6078], ["O", 0.4521, 0.9724, 0.7344]]}, "structure_after_r2scan": {"lattice_angstrom": [[9.567, 5.524, 0.0], [-9.567, 5.524, 0.0], [0.0, 0.0, 48.981]], "sites_fractional": [["Ga", 0.0038, 0.4998, 0.5741], ["Ga", 0.1657, 0.8346, 0.572], ["Ga", 0.9991, 0.0015, 0.571], ["Ga", 0.168, 0.3307, 0.5744], ["Ga", 0.3303, 0.6625, 0.5725], ["Ga", 0.3328, 0.1643, 0.5741], ["Ga", 0.4985, 0.4976, 0.5706], ["Ga", 0.6624, 0.8306, 0.5735], ["Ga", 0.4958, 0.9987, 0.5728], ["Ga", 0.6643, 0.3329, 0.571], ["Ga", 0.8341, 0.6673, 0.5723], ["Ga", 0.8267, 0.1643, 0.5744], ["N", 0.1662, 0.6674, 0.5599], ["N", 0.3315, 0.9997, 0.5593], ["N", 0.1674, 0.1661, 0.5597], ["N", 0.33, 0.4962, 0.559], ["N", 0.4969, 0.8321, 0.5601], ["N", 0.4971, 0.3307, 0.5592], ["N", 0.6675, 0.6669, 0.5595], ["N", 0.8289, 0.9989, 0.5608], ["N", 0.6636, 0.165, 0.5591], ["N", 0.8361, 0.5, 0.5607], ["N", 0.9993, 0.8343, 0.5588], ["N", 0.9985, 0.3292, 0.5615], ["Ga", 0.1668, 0.667, 0.52], ["Ga", 0.3333, 0.0004, 0.5199], ["Ga", 0.1677, 0.1674, 0.5201], ["Ga", 0.3322, 0.4991, 0.5197], ["Ga", 0.4995, 0.8334, 0.5202], ["Ga", 0.4989, 0.3323, 0.5196], ["Ga", 0.6672, 0.6673, 0.5198], ["Ga", 0.8322, 0.0, 0.5203], ["Ga", 0.6663, 0.1659, 0.5198], ["Ga", 0.8344, 0.5004, 0.5202], ["Ga", 0.0003, 0.8336, 0.5194], ["Ga", 1.0, 0.3324, 0.5209], ["N", 0.0, 0.5, 0.5067], ["N", 0.1667, 0.8333, 0.5067], ["N", 0.0, 0.0, 0.5067], ["N", 0.1667, 0.3333, 0.5067], ["N", 0.3333, 0.6667, 0.5067], ["N", 0.3333, 0.1667, 0.5067], ["N", 0.5, 0.5, 0.5067], ["N", 0.6667, 0.8333, 0.5067], ["N", 0.5, 0.0, 0.5067], ["N", 0.6667, 0.3333, 0.5067], ["N", 0.8333, 0.6667, 0.5067], ["N", 0.8333, 0.1667, 0.5067], ["Ga", 0.0, 0.5, 0.4668], ["Ga", 0.1667, 0.8333, 0.4668], ["Ga", 0.0, 0.0, 0.4668], ["Ga", 0.1667, 0.3333, 0.4668], ["Ga", 0.3333, 0.6667, 0.4668], ["Ga", 0.3333, 0.1667, 0.4668], ["Ga", 0.5, 0.5, 0.4668], ["Ga", 0.6667, 0.8333, 0.4668], ["Ga", 0.5, 0.0, 0.4668], ["Ga", 0.6667, 0.3333, 0.4668], ["Ga", 0.8333, 0.6667, 0.4668], ["Ga", 0.8333, 0.1667, 0.4668], ["N", 0.1667, 0.6667, 0.4537], ["N", 0.3333, 1.0, 0.4537], ["N", 0.1667, 0.1667, 0.4537], ["N", 0.3333, 0.5, 0.4537], ["N", 0.5, 0.8333, 0.4537], ["N", 0.5, 0.3333, 0.4537], ["N", 0.6667, 0.6667, 0.4537], ["N", 0.8333, 1.0, 0.4537], ["N", 0.6667, 0.1667, 0.4537], ["N", 0.8333, 0.5, 0.4537], ["N", 0.0, 0.8333, 0.4537], ["N", 1.0, 0.3333, 0.4537], ["Ga", 0.1667, 0.6667, 0.4138], ["Ga", 0.3333, 1.0, 0.4138], ["Ga", 0.1667, 0.1667, 0.4138], ["Ga", 0.3333, 0.5, 0.4138], ["Ga", 0.5, 0.8333, 0.4138], ["Ga", 0.5, 0.3333, 0.4138], ["Ga", 0.6667, 0.6667, 0.4138], ["Ga", 0.8333, 1.0, 0.4138], ["Ga", 0.6667, 0.1667, 0.4138], ["Ga", 0.8333, 0.5, 0.4138], ["Ga", 0.0, 0.8333, 0.4138], ["Ga", 1.0, 0.3333, 0.4138], ["N", 0.0, 0.5, 0.4007], ["N", 0.1667, 0.8333, 0.4007], ["N", 0.0, 0.0, 0.4007], ["N", 0.1667, 0.3333, 0.4007], ["N", 0.3333, 0.6667, 0.4007], ["N", 0.3333, 0.1667, 0.4007], ["N", 0.5, 0.5, 0.4007], ["N", 0.6667, 0.8333, 0.4007], ["N", 0.5, 0.0, 0.4007], ["N", 0.6667, 0.3333, 0.4007], ["N", 0.8333, 0.6667, 0.4007], ["N", 0.8333, 0.1667, 0.4007], ["Ga", 0.0, 0.5, 0.3607], ["Ga", 0.1667, 0.8333, 0.3607], ["Ga", 0.0, 0.0, 0.3607], ["Ga", 0.1667, 0.3333, 0.3607], ["Ga", 0.3333, 0.6667, 0.3607], ["Ga", 0.3333, 0.1667, 0.3607], ["Ga", 0.5, 0.5, 0.3607], ["Ga", 0.6667, 0.8333, 0.3607], ["Ga", 0.5, 0.0, 0.3607], ["Ga", 0.6667, 0.3333, 0.3607], ["Ga", 0.8333, 0.6667, 0.3607], ["Ga", 0.8333, 0.1667, 0.3607], ["N", 0.1667, 0.6667, 0.3477], ["N", 0.3333, 1.0, 0.3477], ["N", 0.1667, 0.1667, 0.3477], ["N", 0.3333, 0.5, 0.3477], ["N", 0.5, 0.8333, 0.3477], ["N", 0.5, 0.3333, 0.3477], ["N", 0.6667, 0.6667, 0.3477], ["N", 0.8333, 1.0, 0.3477], ["N", 0.6667, 0.1667, 0.3477], ["N", 0.8333, 0.5, 0.3477], ["N", 0.0, 0.8333, 0.3477], ["N", 1.0, 0.3333, 0.3477], ["H", 0.3333, 1.0, 0.3268], ["H", 0.1667, 0.1667, 0.3268], ["H", 0.3333, 0.5, 0.3268], ["H", 0.5, 0.8333, 0.3268], ["H", 0.6667, 0.6667, 0.3268], ["H", 0.6667, 0.1667, 0.3268], ["H", 0.8333, 0.5, 0.3268], ["H", 0.0, 0.8333, 0.3268], ["H", 1.0, 0.3333, 0.3268], ["Ga", 0.0012, 0.5014, 0.0007], ["Ga", 0.1696, 0.8326, 0.0009], ["Ga", 0.005, 0.0037, 1.0], ["Ga", 0.1707, 0.3338, 0.9991], ["Ga", 0.3338, 0.6658, 0.0011], ["Ga", 0.3373, 0.1675, 0.9999], ["Ga", 0.5023, 0.5013, 0.001], ["Ga", 0.667, 0.8343, 0.0006], ["Ga", 0.4988, 0.0006, 0.0023], ["Ga", 0.6666, 0.3345, 0.0003], ["Ga", 0.8324, 0.6699, 0.9989], ["Ga", 0.8328, 0.168, 0.9971], ["N", 0.1677, 0.6656, 0.0142], ["N", 0.332, 0.0009, 0.0141], ["N", 0.1717, 0.1695, 0.0134], ["N", 0.3348, 0.4999, 0.0134], ["N", 0.5001, 0.8335, 0.0134], ["N", 0.501, 0.3342, 0.0136], ["N", 0.6675, 0.6684, 0.0138], ["N", 0.8359, 0.0036, 0.0118], ["N", 0.6694, 0.1687, 0.0127], ["N", 0.8343, 0.5029, 0.0123], ["N", 0.0016, 0.8342, 0.0123], ["N", 0.001, 0.3324, 0.0115], ["Ga", 0.1669, 0.6666, 0.0534], ["Ga", 0.3326, 0.0004, 0.0535], ["Ga", 0.1679, 0.1675, 0.0529], ["Ga", 0.3333, 0.4995, 0.053], ["Ga", 0.4999, 0.8329, 0.0532], ["Ga", 0.4997, 0.3332, 0.0531], ["Ga", 0.6669, 0.6668, 0.0531], ["Ga", 0.834, 0.0012, 0.0523], ["Ga", 0.668, 0.1675, 0.0528], ["Ga", 0.8334, 0.5009, 0.0526], ["Ga", 0.0, 0.8333, 0.0525], ["Ga", 0.0002, 0.3326, 0.0521], ["N", 0.0, 0.5, 0.0661], ["N", 0.1667, 0.8333, 0.0661], ["N", 0.0, 0.0, 0.0661], ["N", 0.1667, 0.3333, 0.0661], ["N", 0.3333, 0.6667, 0.0661], ["N", 0.3333, 0.1667, 0.0661], ["N", 0.5, 0.5, 0.0661], ["N", 0.6667, 0.8333, 0.0661], ["N", 0.5, 0.0, 0.0661], ["N", 0.6667, 0.3333, 0.0661], ["N", 0.8333, 0.6667, 0.0661], ["N", 0.8333, 0.1667, 0.0661], ["Ga", 0.0, 0.5, 0.106], ["Ga", 0.1667, 0.8333, 0.106], ["Ga", 0.0, 0.0, 0.106], ["Ga", 0.1667, 0.3333, 0.106], ["Ga", 0.3333, 0.6667, 0.106], ["Ga", 0.3333, 0.1667, 0.106], ["Ga", 0.5, 0.5, 0.106], ["Ga", 0.6667, 0.8333, 0.106], ["Ga", 0.5, 0.0, 0.106], ["Ga", 0.6667, 0.3333, 0.106], ["Ga", 0.8333, 0.6667, 0.106], ["Ga", 0.8333, 0.1667, 0.106], ["N", 0.1667, 0.6667, 0.1191], ["N", 0.3333, 1.0, 0.1191], ["N", 0.1667, 0.1667, 0.1191], ["N", 0.3333, 0.5, 0.1191], ["N", 0.5, 0.8333, 0.1191], ["N", 0.5, 0.3333, 0.1191], ["N", 0.6667, 0.6667, 0.1191], ["N", 0.8333, 1.0, 0.1191], ["N", 0.6667, 0.1667, 0.1191], ["N", 0.8333, 0.5, 0.1191], ["N", 0.0, 0.8333, 0.1191], ["N", 1.0, 0.3333, 0.1191], ["Ga", 0.1667, 0.6667, 0.1591], ["Ga", 0.3333, 1.0, 0.1591], ["Ga", 0.1667, 0.1667, 0.1591], ["Ga", 0.3333, 0.5, 0.1591], ["Ga", 0.5, 0.8333, 0.1591], ["Ga", 0.5, 0.3333, 0.1591], ["Ga", 0.6667, 0.6667, 0.1591], ["Ga", 0.8333, 1.0, 0.1591], ["Ga", 0.6667, 0.1667, 0.1591], ["Ga", 0.8333, 0.5, 0.1591], ["Ga", 0.0, 0.8333, 0.1591], ["Ga", 1.0, 0.3333, 0.1591], ["N", 0.0, 0.5, 0.1721], ["N", 0.1667, 0.8333, 0.1721], ["N", 0.0, 0.0, 0.1721], ["N", 0.1667, 0.3333, 0.1721], ["N", 0.3333, 0.6667, 0.1721], ["N", 0.3333, 0.1667, 0.1721], ["N", 0.5, 0.5, 0.1721], ["N", 0.6667, 0.8333, 0.1721], ["N", 0.5, 0.0, 0.1721], ["N", 0.6667, 0.3333, 0.1721], ["N", 0.8333, 0.6667, 0.1721], ["N", 0.8333, 0.1667, 0.1721], ["Ga", 0.0, 0.5, 0.2121], ["Ga", 0.1667, 0.8333, 0.2121], ["Ga", 0.0, 0.0, 0.2121], ["Ga", 0.1667, 0.3333, 0.2121], ["Ga", 0.3333, 0.6667, 0.2121], ["Ga", 0.3333, 0.1667, 0.2121], ["Ga", 0.5, 0.5, 0.2121], ["Ga", 0.6667, 0.8333, 0.2121], ["Ga", 0.5, 0.0, 0.2121], ["Ga", 0.6667, 0.3333, 0.2121], ["Ga", 0.8333, 0.6667, 0.2121], ["Ga", 0.8333, 0.1667, 0.2121], ["N", 0.1667, 0.6667, 0.2252], ["N", 0.3333, 1.0, 0.2252], ["N", 0.1667, 0.1667, 0.2252], ["N", 0.3333, 0.5, 0.2252], ["N", 0.5, 0.8333, 0.2252], ["N", 0.5, 0.3333, 0.2252], ["N", 0.6667, 0.6667, 0.2252], ["N", 0.8333, 1.0, 0.2252], ["N", 0.6667, 0.1667, 0.2252], ["N", 0.8333, 0.5, 0.2252], ["N", 0.0, 0.8333, 0.2252], ["N", 1.0, 0.3333, 0.2252], ["H", 0.3333, 1.0, 0.246], ["H", 0.1667, 0.1667, 0.246], ["H", 0.3333, 0.5, 0.246], ["H", 0.5, 0.8333, 0.246], ["H", 0.6667, 0.6667, 0.246], ["H", 0.6667, 0.1667, 0.246], ["H", 0.8333, 0.5, 0.246], ["H", 0.0, 0.8333, 0.246], ["H", 1.0, 0.3333, 0.246], ["O", 0.3513, 0.3494, 0.9229], ["O", 0.176, 0.8268, 0.7486], ["O", 0.329, 0.1564, 0.6116], ["O", 0.3341, 0.5749, 0.6573], ["Nb", 0.7693, 0.1849, 0.923], ["O", 0.1848, 0.3123, 0.6117], ["O", 0.502, 0.1002, 0.6561], ["O", 0.4898, 0.2134, 0.9164], ["Nb", 0.9968, 0.0675, 0.824], ["Nb", 0.1716, 0.1735, 0.7627], ["Nb", 0.3619, 0.8658, 0.769], ["O", 0.3825, 0.712, 0.7653], ["O", 0.3271, 0.6283, 0.6095], ["Ga", 0.5329, 0.7102, 0.7474], ["Nb", 0.9952, 0.7447, 0.8468], ["O", 0.29, 0.9125, 0.6839], ["O", 0.0882, 0.1748, 0.6658], ["O", 0.2335, 0.8595, 0.7973], ["O", 0.7978, 0.7511, 0.716], ["O", 0.1817, 0.0056, 0.6497], ["O", 0.9996, 0.9999, 0.6094], ["O", 0.4759, 0.9992, 0.9657], ["O", 0.023, 0.9078, 0.8214], ["O", 0.8378, 0.1104, 0.8983], ["Nb", 0.4299, 0.5259, 0.6874], ["O", 0.2222, 0.016, 0.9211], ["O", 0.6394, 0.3763, 0.7486], ["O", 0.1423, 0.1991, 0.7999], ["O", 0.6477, 0.3418, 0.963], ["O", 0.0456, 0.0383, 0.9634], ["O", 0.8053, 0.8495, 0.9126], ["O", 0.6485, 0.3219, 0.6086], ["Nb", 0.9083, 0.449, 0.6818], ["O", 0.0647, 0.4061, 0.6639], ["O", 0.3417, 0.3526, 0.7551], ["O", 0.6726, 0.8901, 0.7548], ["O", 0.0985, 0.9674, 0.7112], ["O", 0.0199, 0.5244, 0.9629], ["O", 0.7712, 0.3198, 0.6589], ["Nb", 0.7507, 0.5807, 0.7375], ["O", 0.616, 0.7928, 0.809], ["O", 0.8881, 0.0548, 0.7001], ["Nb", 0.4042, 0.0232, 0.9342], ["Nb", 0.9181, 0.9953, 0.8843], ["O", 0.8538, 0.0783, 0.805], ["O", 0.5827, 0.0568, 0.918], ["O", 0.2041, 0.5369, 0.9183], ["O", 0.5806, 0.633, 0.6616], ["O", 0.0197, 0.8934, 0.8796], ["O", 0.0545, 0.1531, 0.8566], ["O", 0.3698, 0.347, 0.6577], ["O", 0.1603, 0.8551, 0.6097], ["O", 0.5302, 0.4526, 0.7085], ["O", 0.505, 0.6405, 0.9214], ["Nb", 0.0538, 0.2602, 0.6964], ["O", 0.6595, 0.8245, 0.9632], ["O", 0.2432, 0.3897, 0.7013], ["O", 0.6177, 0.6081, 0.7553], ["Nb", 0.9236, 0.9102, 0.6974], ["O", 0.821, 0.1779, 0.9592], ["Ga", 0.845, 0.5379, 0.9027], ["Nb", 0.539, 0.368, 0.9375], ["O", 0.5072, 0.503, 0.963], ["O", 0.8569, 0.6007, 0.8677], ["O", 0.2904, 0.7813, 0.6429], ["O", 0.0439, 0.9662, 0.7697], ["O", 0.0461, 0.513, 0.6108], ["O", 0.6262, 0.8032, 0.6107], ["Nb", 0.6544, 0.1917, 0.6299], ["O", 0.0742, 0.2015, 0.7356], ["O", 0.8322, 0.9306, 0.8519], ["O", 0.8163, 0.3633, 0.9108], ["O", 0.9012, 0.6604, 0.7606], ["O", 0.3081, 0.1172, 0.753], ["Nb", 0.2863, 0.9798, 0.7166], ["O", 0.3139, 0.6375, 0.9635], ["O", 0.8677, 0.7015, 0.6093], ["O", 0.8135, 0.6915, 0.9622], ["Nb", 0.3296, 0.9627, 0.6409], ["O", 0.0749, 0.1373, 0.9098], ["Nb", 0.9999, 0.8567, 0.6281], ["O", 0.3014, 0.8436, 0.9162], ["Nb", 0.2318, 0.2169, 0.6375], ["O", 0.2005, 0.3333, 0.9616], ["O", 0.4052, 0.1712, 0.7064], ["O", 0.6833, 0.5286, 0.9183], ["Nb", 0.3357, 0.5092, 0.9364], ["O", 0.5203, 0.9855, 0.7905], ["Nb", 0.1801, 0.1568, 0.939], ["Nb", 0.6954, 0.7204, 0.9386], ["O", 0.0364, 0.6155, 0.6623], ["O", 0.9424, 0.341, 0.708], ["Nb", 0.0587, 0.8127, 0.7816], ["O", 0.8285, 0.5209, 0.7057], ["O", 0.4856, 0.0172, 0.6101], ["O", 0.4672, 0.6628, 0.7123], ["O", 0.0231, 0.6736, 0.9161], ["Ga", 0.1458, 0.8529, 0.8982], ["Nb", 0.1558, 0.6586, 0.9416], ["Nb", 0.4601, 0.3053, 0.7352], ["O", 0.9062, 0.8398, 0.6616], ["Nb", 0.1636, 0.5717, 0.641], ["O", 0.1568, 0.7801, 0.8631], ["Nb", 0.4964, 0.6409, 0.6283], ["Nb", 0.6713, 0.9432, 0.7908], ["O", 0.1923, 0.8137, 0.9641], ["O", 0.981, 0.67, 0.8121], ["O", 0.3557, 0.1708, 0.9614], ["O", 0.7785, 0.1529, 0.6113], ["O", 0.5027, 0.5063, 0.6081], ["O", 0.431, 0.9625, 0.7357]]}, "definitions": "The barrier for holes is the channel's valence edge less the insulator's, and that for electrons is the insulator's conduction edge less the channel's. By our own rule, the glass's valence edge passes over one filled level for every 20 anions, which in oxides usually puts it 0.2 to 0.7 eV under the highest, and with nitrogen can put it further. Its conduction edge passes over up to as many empty levels that are spread over fewer than ten atoms.", "run_times": ["r²SCAN and HSE06 on the channel's crystal (4 atoms): 11 s on 16 vCPUs (Intel Xeon).", "melt, quench and vibrations of the glass with PET-MAD, 6 runs (102 atoms): 2,081 to 2,597 s each on 4 vCPUs (AMD EPYC).", "r²SCAN relaxation of the glass in the DFT code, 6 runs (102 atoms): 242 to 1,016 s each on 16 vCPUs (AMD EPYC, Intel Xeon).", "levels of the glass in the DFT code, once with HSE06 and twice with dielectric-dependent PBE0, 6 runs (102 atoms): 358 to 429 s each on 16 vCPUs (AMD EPYC).", "melt and quench of the insulator on the channel with PET-MAD, 10 runs (279 atoms): 585 to 1,452 s each on 16 vCPUs (AMD EPYC, Intel Xeon).", "r²SCAN relaxation of the stack in the DFT code, 10 runs (369 atoms): 603 to 1,442 s each on 16 vCPUs (Intel Xeon)."]}